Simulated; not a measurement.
{"formula": "Cr3SnN", "space_group": "P-4m2", "property": "Bader charges", "method": {"name": "r²SCAN, with Bader's analysis of the density", "program": "our DFT code", "known_error": "In our tests on over 100 crystals, our DFT code's and VASP's mean charges of an element differed by 0.01 e in the median, and by about 0.3 e at most, in perchlorates, where our DFT code's match a calculation with all the electrons."}, "notes": ["A Bader charge is not an oxidation state: in a salt it's usually smaller, and in an alloy it also counts how the atoms share the space.", "Our own script averages the atoms' charges, and gives any maximum of the density on a bond between two like atoms of a non-metal or metalloid to those atoms.", "Electrons between the atoms, as in an electride, count as an atom's unless the density has a maximum there.", "The values leave out spin–orbit coupling.", "The remaining notes are on the crystal's structure and ground state.", "A non-collinear magnetic order, of which none was calculated, may be lower.", "r²SCAN can give a metal moments that are too large, or that the real one lacks, and can choose the wrong order.", "r²SCAN's large moments on Cr made several metals' volumes over 5% too large in our tests.", "r²SCAN puts the magnetic metals Cr, Fe and Co too low in energy beside many of their compounds, so this crystal's energy above the hull may be too high."], "caution": "The crystal's structure or ground state is in some doubt; see the notes after the results.", "structure": {"cell": {"a": 4.145, "c": 4.035}, "sites": [["Cr", "1a", 0, 0, 0], ["Cr", "2g", 0, 0.5, 0.4602], ["Sn", "1b", 0.5, 0.5, 0], ["N", "1d", 0, 0, 0.5]], "relaxed_in": "r²SCAN", "starting_structure": "a calculated one from the Materials Project"}, "values": {"mean_charges_e": {"Cr": 0.84, "Sn": -0.8, "N": -1.72}, "mean_basin_volumes_Å3": {"Cr": 11.6, "Sn": 24.1, "N": 10.6}}, "ground_state": {"method": "r²SCAN", "program": "our DFT code", "energy_above_hull_meV_per_atom": 103, "magnetic_order": "antiferromagnetic", "kind_of_order_is_decided_in_this_method": false}, "notes_on_the_results": {"notes": ["The remaining notes are on the crystal's structure and ground state.", "The crystal's relaxation began in space group Pm-3m with 5 atoms in the primitive cell, and didn't keep that symmetry.", "The magnetic order is undecided, since the lowest states are too close to rank with confidence."]}, "run_times": {"this_property": ["Our DFT code, r²SCAN single point with Bader charges (10 atoms, 648 k-points, spin-polarised): 64 s on 4 vCPUs (AMD EPYC)."]}}